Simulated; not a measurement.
{"formula": "Y3Al5O12", "space_group": "Ia-3d", "property": "an insulator's gap by GW with its levels iterated, and r²SCAN's screening held", "method": {"name": "evGW₀, starting from the crystal as relaxed in r²SCAN", "program": "VASP 6.6.1; our DFT code", "as_run": ["evGW₀, by VASP on top of our DFT code's G₀W₀, on the structure that r²SCAN relaxed in our DFT code, without spin–orbit coupling or phonons. The levels in G are iterated, while the orbitals and the screening stay r²SCAN's."], "by_quantity": ["band gap, least direct gap: evGW₀"], "in_general": "The quasiparticle levels are put back into the Green's function until they reproduce themselves, while the orbitals and the screening stay r²SCAN's. That suits s and p semiconductors, and fails where r²SCAN's bands are poor. Spin–orbit coupling and phonons are left out. On nine simple solids it missed measured gaps, with phonons' effect removed, by 0.1 eV on average and 0.4 at worst. Our DFT code calculates the first step and VASP the further cycles. Our own scripts extrapolate the first step in plane waves and k-points, add the cycles' change, and interpolate onto denser bands."}, "notes": ["evGW₀, by VASP on top of our DFT code's G₀W₀, on the structure that r²SCAN relaxed in our DFT code, without spin–orbit coupling or phonons. The levels in G are iterated, while the orbitals and the screening stay r²SCAN's."], "values": {"band_gap_by_evGW₀_in_eV": 7.74, "least_direct_gap_by_evGW₀_in_eV": 7.74}, "structure": {"cell": {"a": 12.01}, "sites": [["Y", "24c", 0.125, 0, 0.25], ["Al", "16a", 0, 0, 0], ["Al", "24d", 0.375, 0, 0.25], ["O", "96h", 0.0307, 0.0504, 0.6489]], "relaxed_in": "r²SCAN", "starting_structure": "a measured one from the Crystallography Open Database"}, "notes_on_the_results": {"notes": ["Band gap by evGW₀: 7.74 eV, direct, at Γ.", "Between the two edge states r²SCAN gives a gap of 5.10 eV, one step of GW from it gives 7.42 and evGW₀ gives 7.74.", "One step keeps only the share Z of the correction, 0.80 at the top and 0.85 at the bottom, and iterating the levels restores part of the rest.", "Convergence: the first step is our DFT code's, extrapolated in its k-mesh and basis, with a remainder that is fitted to higher cutoffs in small cells. What the cycles add to it is VASP's, on 2 k-points with the screening cut off at 100 eV. The numerical error is about ±0.12 eV, its largest part from the first step's extrapolations."], "on_the_method": {"caveats": ["The numerical error is about ±0.12 eV, its largest part from the first step's extrapolations."], "uncertainty_of_the_calculation": {"band gap": "0.12 eV"}}}, "run_times": {"this_calculation": ["Our DFT code, G₀W₀@r²SCAN quasiparticle energies with their ground state, 3 runs (80 atoms): from 6.6 min (1 k-point, 2,207 bands, 100 eV screening cutoff) to 15 min (1 k-point, 2,436 bands, 105 eV screening cutoff) on 16 vCPUs, summing to 31 min.", "Our DFT code, G₀W₀@r²SCAN quasiparticle energies with their ground state, 3 runs (80 atoms): from 10 min (1 k-point, 4,489 bands, 165 eV screening cutoff) to 83 min (1 k-point, 8,566 bands, 260 eV screening cutoff) on 60 vCPUs (AMD EPYC), summing to 1.8 h."]}}